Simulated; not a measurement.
{"formula": "HfZr3Fe8", "space_group": "R3m", "property": "band gap", "method": {"name": "HSE06, without phonons or spin–orbit coupling", "program": "dft", "known_error": "In our tests HSE06 closed several narrow gaps, of up to 0.3 eV, and an optical one of 0.75 eV. A zero can also be false where the real crystal has a lower symmetry."}, "notes": ["The remaining notes are on the crystal's structure and ground state.", "r²SCAN puts the magnetic metals Cr, Fe and Co too low in energy beside many of their compounds, so one that has been made can seem unstable, most of all where that element is among its competing phases.", "r²SCAN can give a metal moments that are too large, or that the real one lacks, and can choose the wrong order."], "values": {"band_gap_eV": 0.0}, "structure": {"cell": {"a": 5.008, "c": 24.537}, "sites": [["Hf", "3a", 0, 0, 0], ["Zr", "3a", 0, 0, 0.1247], ["Zr", "3a", 0, 0, 0.4999], ["Zr", "3a", 0, 0, 0.6252], ["Fe", "3a", 0, 0, 0.3126], ["Fe", "3a", 0, 0, 0.8124], ["Fe", "9b", 0.1664, 0.8336, 0.8962], ["Fe", "9b", 0.1667, 0.8333, 0.3954]], "relaxed_in": "r²SCAN", "starting_structure": "a guess, made by putting other elements into another crystal's structure, and relaxing or resizing it with learned potentials"}, "ground_state": {"method": "r²SCAN", "program": "dft", "energy_above_hull_meV_per_atom": 1, "band_gap_eV": 0.0, "band_gap_with_spin_orbit_eV": 0.0, "magnetic_order": "ferrimagnetic"}, "notes_on_the_results": {"notes": ["Neither spin has a gap at the Fermi level in HSE06."]}, "run_times": {"this_property": ["HSE06 single point with band energies (12 atoms, 108 k-points, bands at 11 k-points, spin-polarised): 3.1 min on 16 vCPUs (AMD EPYC).", "HSE06 single point (12 atoms, 108 k-points, spin-polarised): 67 s on 16 vCPUs (AMD EPYC).", "Together these used 67 vCPU-minutes."]}}